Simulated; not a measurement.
{"material": "amorphous B₀.₇La₀.₃O₁.₀₉N₀.₂₇ on GaN", "family": "amorphous insulators on GaN and silicon carbide", "design": {"channel": "GaN", "host": "B", "guest": "La", "share": 0.3, "nitrogen": 0.2}, "what": "one periodic stack of amorphous B₀.₇La₀.₃O₁.₀₉N₀.₂₇ and GaN(0001), with two interfaces", "formula": "Ga120La16B38H18N136O66", "method": "Quenched from the melt with the learned potential PET-MAD, and partly relaxed in r²SCAN with the channel's inner planes held. The barriers use this stack's line-up, HSE06 edges for the channel, and dielectric-dependent PBE0 edges for the vibrating glass. The channel is two mirrored halves, whose backs are capped with hydrogen and face each other across a gap.", "check_against_measurements": {"summary": "Barriers for holes were compared with 18 photoemission values from three groups, mostly of simple oxides on GaN. A change of insulator within one group's values was 0.63 eV off, against 1.03 eV for predicting no change, but among the metal oxides alone it was hardly better than predicting no change. Barriers for electrons failed the same check (1.6 eV off, no better than no change), and oxynitrides, the interface's own dipole and the other properties are unchecked.", "properties": {"barrier for holes": {"bar": "missed, with an error in a change of 0.63 eV, where 0.5 was allowed and predicting no change gives 1.03", "least_change_taken_as_resolved": "0.65 eV"}}, "failed": {"barrier for electrons": "an error in a change of 1.63 eV, against a bar of 0.50 and 1.60 for predicting no change"}}, "caveats": ["The hybrid's gaps of these glasses can miss those of real films by about 2 eV either way. Silica's is 9.9 eV against a measured 8.9 (Afanas'ev and Stesmans, 2000), and MgO's barriers on GaN are 2.3 eV for holes and 0.1 for electrons, against a measured 1.2 and 2.8 (Supardan and colleagues, 2019)."], "caution": "Some of these results are doubtful; see the notes after them.", "quench_ps": 13.8, "barriers_ev": {"electrons": 2.839, "holes": 0.372}, "r2scan_gap_at_one_k_point_ev": 1.695, "largest_force_left_ev_angstrom": 1.658, "structure_from_learned_potential": {"lattice_angstrom": [[9.567, 5.524, 0.0], [-9.567, 5.524, 0.0], [0.0, 0.0, 46.961]], "sites_fractional": [["Ga", 0.0064, 0.4889, 0.6008], ["Ga", 0.1791, 0.8384, 0.5991], ["Ga", 0.9884, 0.9902, 0.5964], ["Ga", 0.1661, 0.3281, 0.5947], ["Ga", 0.3549, 0.6677, 0.5992], ["Ga", 0.3389, 0.1809, 0.5966], ["Ga", 0.5026, 0.5093, 0.598], ["Ga", 0.6512, 0.8108, 0.5954], ["Ga", 0.5004, 0.9967, 0.5954], ["Ga", 0.6675, 0.3309, 0.598], ["Ga", 0.8428, 0.6614, 0.5996], ["Ga", 0.8287, 0.1548, 0.5958], ["N", 0.1755, 0.664, 0.5888], ["N", 0.3368, 0.0093, 0.5842], ["N", 0.1585, 0.1568, 0.5838], ["N", 0.3287, 0.4928, 0.5826], ["N", 0.5006, 0.8335, 0.5809], ["N", 0.5081, 0.3427, 0.5836], ["N", 0.6811, 0.6615, 0.5828], ["N", 0.8219, 0.9849, 0.5826], ["N", 0.667, 0.1644, 0.5838], ["N", 0.8426, 0.4942, 0.586], ["N", 0.0078, 0.8312, 0.5858], ["N", 0.9971, 0.3246, 0.5836], ["Ga", 0.1682, 0.6659, 0.5438], ["Ga", 0.3335, 0.0014, 0.5423], ["Ga", 0.1655, 0.165, 0.5419], ["Ga", 0.3334, 0.4997, 0.5416], ["Ga", 0.5001, 0.8333, 0.5407], ["Ga", 0.5017, 0.3354, 0.5423], ["Ga", 0.6689, 0.6657, 0.5419], ["Ga", 0.8315, 0.9978, 0.5415], ["Ga", 0.6666, 0.1665, 0.5421], ["Ga", 0.8345, 0.4993, 0.5433], ["Ga", 0.0006, 0.8324, 0.543], ["Ga", 0.9995, 0.3328, 0.542], ["N", 0.0, 0.5, 0.5285], ["N", 0.1667, 0.8333, 0.5285], ["N", 0.0, 0.0, 0.5285], ["N", 0.1667, 0.3333, 0.5285], ["N", 0.3333, 0.6667, 0.5285], ["N", 0.3333, 0.1667, 0.5285], ["N", 0.5, 0.5, 0.5285], ["N", 0.6667, 0.8333, 0.5285], ["N", 0.5, 0.0, 0.5285], ["N", 0.6667, 0.3333, 0.5285], ["N", 0.8333, 0.6667, 0.5285], ["N", 0.8333, 0.1667, 0.5285], ["Ga", 0.0, 0.5, 0.4869], ["Ga", 0.1667, 0.8333, 0.4869], ["Ga", 0.0, 0.0, 0.4869], ["Ga", 0.1667, 0.3333, 0.4869], ["Ga", 0.3333, 0.6667, 0.4869], ["Ga", 0.3333, 0.1667, 0.4869], ["Ga", 0.5, 0.5, 0.4869], ["Ga", 0.6667, 0.8333, 0.4869], ["Ga", 0.5, 0.0, 0.4869], ["Ga", 0.6667, 0.3333, 0.4869], ["Ga", 0.8333, 0.6667, 0.4869], ["Ga", 0.8333, 0.1667, 0.4869], ["N", 0.1667, 0.6667, 0.4732], ["N", 0.3333, 1.0, 0.4732], ["N", 0.1667, 0.1667, 0.4732], ["N", 0.3333, 0.5, 0.4732], ["N", 0.5, 0.8333, 0.4732], ["N", 0.5, 0.3333, 0.4732], ["N", 0.6667, 0.6667, 0.4732], ["N", 0.8333, 1.0, 0.4732], ["N", 0.6667, 0.1667, 0.4732], ["N", 0.8333, 0.5, 0.4732], ["N", 0.0, 0.8333, 0.4732], ["N", 1.0, 0.3333, 0.4732], ["Ga", 0.1667, 0.6667, 0.4316], ["Ga", 0.3333, 1.0, 0.4316], ["Ga", 0.1667, 0.1667, 0.4316], ["Ga", 0.3333, 0.5, 0.4316], ["Ga", 0.5, 0.8333, 0.4316], ["Ga", 0.5, 0.3333, 0.4316], ["Ga", 0.6667, 0.6667, 0.4316], ["Ga", 0.8333, 1.0, 0.4316], ["Ga", 0.6667, 0.1667, 0.4316], ["Ga", 0.8333, 0.5, 0.4316], ["Ga", 0.0, 0.8333, 0.4316], ["Ga", 1.0, 0.3333, 0.4316], ["N", 0.0, 0.5, 0.4179], ["N", 0.1667, 0.8333, 0.4179], ["N", 0.0, 0.0, 0.4179], ["N", 0.1667, 0.3333, 0.4179], ["N", 0.3333, 0.6667, 0.4179], ["N", 0.3333, 0.1667, 0.4179], ["N", 0.5, 0.5, 0.4179], ["N", 0.6667, 0.8333, 0.4179], ["N", 0.5, 0.0, 0.4179], ["N", 0.6667, 0.3333, 0.4179], ["N", 0.8333, 0.6667, 0.4179], ["N", 0.8333, 0.1667, 0.4179], ["Ga", 0.0, 0.5, 0.3762], ["Ga", 0.1667, 0.8333, 0.3762], ["Ga", 0.0, 0.0, 0.3762], ["Ga", 0.1667, 0.3333, 0.3762], ["Ga", 0.3333, 0.6667, 0.3762], ["Ga", 0.3333, 0.1667, 0.3762], ["Ga", 0.5, 0.5, 0.3762], ["Ga", 0.6667, 0.8333, 0.3762], ["Ga", 0.5, 0.0, 0.3762], ["Ga", 0.6667, 0.3333, 0.3762], ["Ga", 0.8333, 0.6667, 0.3762], ["Ga", 0.8333, 0.1667, 0.3762], ["N", 0.1667, 0.6667, 0.3626], ["N", 0.3333, 1.0, 0.3626], ["N", 0.1667, 0.1667, 0.3626], ["N", 0.3333, 0.5, 0.3626], ["N", 0.5, 0.8333, 0.3626], ["N", 0.5, 0.3333, 0.3626], ["N", 0.6667, 0.6667, 0.3626], ["N", 0.8333, 1.0, 0.3626], ["N", 0.6667, 0.1667, 0.3626], ["N", 0.8333, 0.5, 0.3626], ["N", 0.0, 0.8333, 0.3626], ["N", 1.0, 0.3333, 0.3626], ["H", 0.3333, 1.0, 0.3409], ["H", 0.1667, 0.1667, 0.3409], ["H", 0.3333, 0.5, 0.3409], ["H", 0.5, 0.8333, 0.3409], ["H", 0.6667, 0.6667, 0.3409], ["H", 0.6667, 0.1667, 0.3409], ["H", 0.8333, 0.5, 0.3409], ["H", 0.0, 0.8333, 0.3409], ["H", 1.0, 0.3333, 0.3409], ["Ga", 0.0007, 0.4971, 0.9997], ["Ga", 0.1717, 0.8385, 0.9998], ["Ga", 0.9949, 0.9986, 0.9985], ["Ga", 0.165, 0.3313, 0.0081], ["Ga", 0.332, 0.6671, 0.0004], ["Ga", 0.336, 0.1681, 0.0015], ["Ga", 0.4964, 0.4933, 0.0034], ["Ga", 0.6636, 0.83, 0.001], ["Ga", 0.5015, 0.9977, 0.0019], ["Ga", 0.6648, 0.3239, 0.9964], ["Ga", 0.8285, 0.6613, 0.9986], ["Ga", 0.8322, 0.1605, 0.002], ["N", 0.1664, 0.6682, 0.0131], ["N", 0.3368, 0.003, 0.0144], ["N", 0.1649, 0.1629, 0.0136], ["N", 0.3305, 0.5007, 0.0147], ["N", 0.4979, 0.8295, 0.0155], ["N", 0.5047, 0.331, 0.0144], ["N", 0.6638, 0.6633, 0.0134], ["N", 0.8303, 0.9932, 0.0145], ["N", 0.6681, 0.1638, 0.014], ["N", 0.8305, 0.4945, 0.0118], ["N", 0.998, 0.8319, 0.0113], ["N", 0.9983, 0.3312, 0.0149], ["Ga", 0.1668, 0.6672, 0.0551], ["Ga", 0.334, 0.0, 0.0558], ["Ga", 0.1662, 0.164, 0.0562], ["Ga", 0.3344, 0.5022, 0.0568], ["Ga", 0.5002, 0.8332, 0.0562], ["Ga", 0.5019, 0.3325, 0.0557], ["Ga", 0.6675, 0.6672, 0.0554], ["Ga", 0.8329, 0.9989, 0.0557], ["Ga", 0.6665, 0.167, 0.0554], ["Ga", 0.832, 0.4986, 0.0542], ["Ga", 0.9995, 0.8328, 0.0543], ["Ga", 0.9981, 0.3335, 0.0567], ["N", 0.0, 0.5, 0.0689], ["N", 0.1667, 0.8333, 0.0689], ["N", 0.0, 0.0, 0.0689], ["N", 0.1667, 0.3333, 0.0689], ["N", 0.3333, 0.6667, 0.0689], ["N", 0.3333, 0.1667, 0.0689], ["N", 0.5, 0.5, 0.0689], ["N", 0.6667, 0.8333, 0.0689], ["N", 0.5, 0.0, 0.0689], ["N", 0.6667, 0.3333, 0.0689], ["N", 0.8333, 0.6667, 0.0689], ["N", 0.8333, 0.1667, 0.0689], ["Ga", 0.0, 0.5, 0.1106], ["Ga", 0.1667, 0.8333, 0.1106], ["Ga", 0.0, 0.0, 0.1106], ["Ga", 0.1667, 0.3333, 0.1106], ["Ga", 0.3333, 0.6667, 0.1106], ["Ga", 0.3333, 0.1667, 0.1106], ["Ga", 0.5, 0.5, 0.1106], ["Ga", 0.6667, 0.8333, 0.1106], ["Ga", 0.5, 0.0, 0.1106], ["Ga", 0.6667, 0.3333, 0.1106], ["Ga", 0.8333, 0.6667, 0.1106], ["Ga", 0.8333, 0.1667, 0.1106], ["N", 0.1667, 0.6667, 0.1242], ["N", 0.3333, 1.0, 0.1242], ["N", 0.1667, 0.1667, 0.1242], ["N", 0.3333, 0.5, 0.1242], ["N", 0.5, 0.8333, 0.1242], ["N", 0.5, 0.3333, 0.1242], ["N", 0.6667, 0.6667, 0.1242], ["N", 0.8333, 1.0, 0.1242], ["N", 0.6667, 0.1667, 0.1242], ["N", 0.8333, 0.5, 0.1242], ["N", 0.0, 0.8333, 0.1242], ["N", 1.0, 0.3333, 0.1242], ["Ga", 0.1667, 0.6667, 0.1659], ["Ga", 0.3333, 1.0, 0.1659], ["Ga", 0.1667, 0.1667, 0.1659], ["Ga", 0.3333, 0.5, 0.1659], ["Ga", 0.5, 0.8333, 0.1659], ["Ga", 0.5, 0.3333, 0.1659], ["Ga", 0.6667, 0.6667, 0.1659], ["Ga", 0.8333, 1.0, 0.1659], ["Ga", 0.6667, 0.1667, 0.1659], ["Ga", 0.8333, 0.5, 0.1659], ["Ga", 0.0, 0.8333, 0.1659], ["Ga", 1.0, 0.3333, 0.1659], ["N", 0.0, 0.5, 0.1795], ["N", 0.1667, 0.8333, 0.1795], ["N", 0.0, 0.0, 0.1795], ["N", 0.1667, 0.3333, 0.1795], ["N", 0.3333, 0.6667, 0.1795], ["N", 0.3333, 0.1667, 0.1795], ["N", 0.5, 0.5, 0.1795], ["N", 0.6667, 0.8333, 0.1795], ["N", 0.5, 0.0, 0.1795], ["N", 0.6667, 0.3333, 0.1795], ["N", 0.8333, 0.6667, 0.1795], ["N", 0.8333, 0.1667, 0.1795], ["Ga", 0.0, 0.5, 0.2212], ["Ga", 0.1667, 0.8333, 0.2212], ["Ga", 0.0, 0.0, 0.2212], ["Ga", 0.1667, 0.3333, 0.2212], ["Ga", 0.3333, 0.6667, 0.2212], ["Ga", 0.3333, 0.1667, 0.2212], ["Ga", 0.5, 0.5, 0.2212], ["Ga", 0.6667, 0.8333, 0.2212], ["Ga", 0.5, 0.0, 0.2212], ["Ga", 0.6667, 0.3333, 0.2212], ["Ga", 0.8333, 0.6667, 0.2212], ["Ga", 0.8333, 0.1667, 0.2212], ["N", 0.1667, 0.6667, 0.2349], ["N", 0.3333, 1.0, 0.2349], ["N", 0.1667, 0.1667, 0.2349], ["N", 0.3333, 0.5, 0.2349], ["N", 0.5, 0.8333, 0.2349], ["N", 0.5, 0.3333, 0.2349], ["N", 0.6667, 0.6667, 0.2349], ["N", 0.8333, 1.0, 0.2349], ["N", 0.6667, 0.1667, 0.2349], ["N", 0.8333, 0.5, 0.2349], ["N", 0.0, 0.8333, 0.2349], ["N", 1.0, 0.3333, 0.2349], ["H", 0.3333, 1.0, 0.2566], ["H", 0.1667, 0.1667, 0.2566], ["H", 0.3333, 0.5, 0.2566], ["H", 0.5, 0.8333, 0.2566], ["H", 0.6667, 0.6667, 0.2566], ["H", 0.6667, 0.1667, 0.2566], ["H", 0.8333, 0.5, 0.2566], ["H", 0.0, 0.8333, 0.2566], ["H", 1.0, 0.3333, 0.2566], ["O", 0.7776, 0.6511, 0.816], ["La", 0.9214, 0.2676, 0.8358], ["O", 0.1759, 0.1354, 0.6638], ["B", 0.9769, 0.0204, 0.7851], ["B", 0.2949, 0.8543, 0.7247], ["O", 0.039, 0.1481, 0.8554], ["O", 0.202, 0.2438, 0.8166], ["O", 0.834, 0.6986, 0.6841], ["O", 0.3147, 0.5512, 0.8951], ["N", 0.0232, 0.4938, 0.9598], ["La", 0.5135, 0.6018, 0.9267], ["B", 0.3591, 0.9374, 0.648], ["O", 0.2195, 0.8794, 0.6392], ["O", 0.8797, 0.6594, 0.6384], ["B", 0.7768, 0.7761, 0.8038], ["B", 0.3427, 0.8786, 0.8001], ["B", 0.1535, 0.1652, 0.8406], ["N", 0.9272, 0.6015, 0.7868], ["La", 0.0666, 0.8307, 0.7547], ["O", 0.983, 0.028, 0.96], ["O", 0.9499, 0.3836, 0.7882], ["O", 0.7645, 0.986, 0.7198], ["O", 0.8634, 0.164, 0.9637], ["O", 0.4078, 0.5303, 0.7161], ["B", 0.182, 0.4868, 0.8952], ["La", 0.7478, 0.5414, 0.8707], ["B", 0.1004, 0.5648, 0.8461], ["N", 0.7375, 0.9193, 0.8818], ["O", 0.8057, 0.5249, 0.9184], ["O", 0.1988, 0.3297, 0.7113], ["La", 0.7789, 0.2082, 0.7547], ["La", 0.5451, 0.7692, 0.7569], ["La", 0.3472, 0.1508, 0.7965], ["O", 0.8285, 0.1204, 0.6343], ["B", 0.5381, 0.4203, 0.7884], ["B", 0.7931, 0.5771, 0.7928], ["O", 0.9302, 0.1169, 0.7862], ["B", 0.4989, 0.8301, 0.9608], ["O", 0.0148, 0.4308, 0.6404], ["O", 0.1449, 0.471, 0.8395], ["O", 0.3939, 0.0016, 0.6744], ["B", 0.2405, 0.6801, 0.7085], ["La", 0.8338, 0.3075, 0.9255], ["O", 0.9805, 0.2917, 0.728], ["B", 0.0372, 0.6084, 0.9488], ["O", 0.3435, 0.2844, 0.6294], ["O", 0.5212, 0.3742, 0.8152], ["B", 0.535, 0.0816, 0.6828], ["N", 0.9048, 0.862, 0.7214], ["O", 0.7824, 0.6389, 0.96], ["O", 0.1761, 0.9489, 0.9167], ["O", 0.738, 0.4643, 0.6725], ["O", 0.0116, 0.1051, 0.7105], ["O", 0.59, 0.6608, 0.8689], ["O", 0.0514, 0.4239, 0.8973], ["B", 0.4762, 0.0465, 0.7506], ["O", 0.3135, 0.5478, 0.7764], ["La", 0.4075, 0.6575, 0.8367], ["N", 0.333, 0.9731, 0.7412], ["B", 0.2682, 0.4723, 0.7072], ["B", 0.046, 0.2493, 0.7064], ["O", 0.958, 0.521, 0.8469], ["B", 0.932, 0.1085, 0.9481], ["N", 0.5041, 0.6648, 0.6232], ["B", 0.2628, 0.6375, 0.7799], ["O", 0.2241, 0.8891, 0.7964], ["O", 0.6022, 0.007, 0.6897], ["N", 0.4643, 0.1435, 0.8731], ["B", 0.7121, 0.9886, 0.6923], ["O", 0.2006, 0.702, 0.8492], ["B", 0.8571, 0.6273, 0.9381], ["N", 0.0179, 0.7142, 0.9396], ["O", 0.4309, 0.3658, 0.7685], ["O", 0.6447, 0.2699, 0.9586], ["O", 0.4512, 0.3499, 0.9225], ["O", 0.9484, 0.1422, 0.9202], ["O", 0.6407, 0.0556, 0.9091], ["O", 0.8055, 0.4122, 0.7328], ["B", 0.6901, 0.7722, 0.8841], ["O", 0.5404, 0.1888, 0.7574], ["O", 0.927, 0.9652, 0.6354], ["La", 0.156, 0.3102, 0.767], ["B", 0.8462, 0.0194, 0.6458], ["B", 0.6857, 0.9903, 0.8941], ["B", 0.5305, 0.6226, 0.7018], ["B", 0.7897, 0.7385, 0.7084], ["N", 0.2191, 0.082, 0.8508], ["N", 0.659, 0.1407, 0.8429], ["O", 0.6329, 0.2878, 0.6356], ["O", 0.5618, 0.9897, 0.7549], ["O", 0.0048, 0.2844, 0.6783], ["N", 0.9144, 0.881, 0.7961], ["La", 0.4443, 0.1041, 0.9282], ["B", 0.8955, 0.9843, 0.7176], ["O", 0.4992, 0.9546, 0.9628], ["O", 0.736, 0.7325, 0.9081], ["N", 0.2002, 0.5456, 0.6997], ["N", 0.6035, 0.2279, 0.6871], ["O", 0.674, 0.501, 0.7763], ["La", 0.5925, 0.3857, 0.7251], ["B", 0.6142, 0.1986, 0.8648], ["O", 0.1491, 0.3123, 0.6372], ["O", 0.7113, 0.3101, 0.8812], ["O", 0.3763, 0.7011, 0.9608], ["O", 0.1087, 0.0667, 0.7713], ["B", 0.6524, 0.3218, 0.6633], ["B", 0.9939, 0.522, 0.7818], ["B", 0.7689, 0.6006, 0.6593], ["O", 0.2225, 0.9008, 0.9625], ["O", 0.3491, 0.2007, 0.9624], ["B", 0.1384, 0.8609, 0.939], ["O", 0.4511, 0.0024, 0.8127], ["O", 0.9229, 0.7732, 0.8691], ["O", 0.7811, 0.9594, 0.6716], ["B", 0.3441, 0.1145, 0.8617], ["O", 0.649, 0.762, 0.7999], ["O", 0.4378, 0.4486, 0.9658], ["B", 0.2267, 0.2378, 0.6454], ["B", 0.0517, 0.339, 0.6515], ["La", 0.0588, 0.9025, 0.6715], ["O", 0.5161, 0.8826, 0.8452], ["La", 0.0444, 0.7791, 0.8315], ["B", 0.5546, 0.6436, 0.6498], ["La", 0.9537, 0.4721, 0.6952], ["O", 0.4579, 0.9337, 0.6322], ["O", 0.6394, 0.5853, 0.6486], ["O", 0.1301, 0.6037, 0.7703], ["N", 0.6502, 0.6616, 0.7185], ["B", 0.4132, 0.3314, 0.95], ["La", 0.9919, 0.9806, 0.894], ["N", 0.3611, 0.7657, 0.7928], ["B", 0.5463, 0.0055, 0.8339], ["N", 0.1596, 0.754, 0.711], ["O", 0.3689, 0.7774, 0.7222], ["O", 0.6211, 0.8232, 0.9613], ["O", 0.5153, 0.6699, 0.6757]]}, "structure_after_r2scan": {"lattice_angstrom": [[9.567, 5.524, 0.0], [-9.567, 5.524, 0.0], [0.0, 0.0, 46.961]], "sites_fractional": [["Ga", 0.0054, 0.4931, 0.6004], ["Ga", 0.1771, 0.8423, 0.5996], ["Ga", 0.9885, 0.9932, 0.5967], ["Ga", 0.1652, 0.3314, 0.5949], ["Ga", 0.3516, 0.6707, 0.599], ["Ga", 0.3379, 0.1844, 0.5966], ["Ga", 0.4988, 0.511, 0.598], ["Ga", 0.6484, 0.8124, 0.5955], ["Ga", 0.4985, 0.9985, 0.5954], ["Ga", 0.6672, 0.3346, 0.5983], ["Ga", 0.8408, 0.6631, 0.6003], ["Ga", 0.8296, 0.159, 0.5957], ["N", 0.1742, 0.6684, 0.5884], ["N", 0.3356, 0.0123, 0.5841], ["N", 0.1579, 0.1602, 0.5838], ["N", 0.3268, 0.4951, 0.5821], ["N", 0.4991, 0.8365, 0.5805], ["N", 0.5074, 0.3448, 0.5835], ["N", 0.679, 0.6629, 0.583], ["N", 0.8208, 0.987, 0.583], ["N", 0.6663, 0.167, 0.5842], ["N", 0.8415, 0.4971, 0.5857], ["N", 0.0056, 0.8331, 0.5858], ["N", 0.9972, 0.3283, 0.5833], ["Ga", 0.1683, 0.6667, 0.5441], ["Ga", 0.3333, 0.0017, 0.5425], ["Ga", 0.1654, 0.1655, 0.542], ["Ga", 0.3331, 0.4999, 0.5416], ["Ga", 0.4999, 0.8336, 0.5407], ["Ga", 0.5018, 0.3358, 0.5424], ["Ga", 0.6689, 0.6658, 0.5421], ["Ga", 0.8311, 0.9977, 0.5419], ["Ga", 0.6664, 0.1669, 0.5424], ["Ga", 0.8345, 0.4998, 0.5435], ["Ga", 0.0003, 0.8325, 0.5433], ["Ga", 0.9997, 0.3335, 0.542], ["N", 0.0, 0.5, 0.5285], ["N", 0.1667, 0.8333, 0.5285], ["N", 0.0, 0.0, 0.5285], ["N", 0.1667, 0.3333, 0.5285], ["N", 0.3333, 0.6667, 0.5285], ["N", 0.3333, 0.1667, 0.5285], ["N", 0.5, 0.5, 0.5285], ["N", 0.6667, 0.8333, 0.5285], ["N", 0.5, 0.0, 0.5285], ["N", 0.6667, 0.3333, 0.5285], ["N", 0.8333, 0.6667, 0.5285], ["N", 0.8333, 0.1667, 0.5285], ["Ga", 0.0, 0.5, 0.4869], ["Ga", 0.1667, 0.8333, 0.4869], ["Ga", 0.0, 0.0, 0.4869], ["Ga", 0.1667, 0.3333, 0.4869], ["Ga", 0.3333, 0.6667, 0.4869], ["Ga", 0.3333, 0.1667, 0.4869], ["Ga", 0.5, 0.5, 0.4869], ["Ga", 0.6667, 0.8333, 0.4869], ["Ga", 0.5, 0.0, 0.4869], ["Ga", 0.6667, 0.3333, 0.4869], ["Ga", 0.8333, 0.6667, 0.4869], ["Ga", 0.8333, 0.1667, 0.4869], ["N", 0.1667, 0.6667, 0.4732], ["N", 0.3333, 1.0, 0.4732], ["N", 0.1667, 0.1667, 0.4732], ["N", 0.3333, 0.5, 0.4732], ["N", 0.5, 0.8333, 0.4732], ["N", 0.5, 0.3333, 0.4732], ["N", 0.6667, 0.6667, 0.4732], ["N", 0.8333, 1.0, 0.4732], ["N", 0.6667, 0.1667, 0.4732], ["N", 0.8333, 0.5, 0.4732], ["N", 0.0, 0.8333, 0.4732], ["N", 1.0, 0.3333, 0.4732], ["Ga", 0.1667, 0.6667, 0.4316], ["Ga", 0.3333, 1.0, 0.4316], ["Ga", 0.1667, 0.1667, 0.4316], ["Ga", 0.3333, 0.5, 0.4316], ["Ga", 0.5, 0.8333, 0.4316], ["Ga", 0.5, 0.3333, 0.4316], ["Ga", 0.6667, 0.6667, 0.4316], ["Ga", 0.8333, 1.0, 0.4316], ["Ga", 0.6667, 0.1667, 0.4316], ["Ga", 0.8333, 0.5, 0.4316], ["Ga", 0.0, 0.8333, 0.4316], ["Ga", 1.0, 0.3333, 0.4316], ["N", 0.0, 0.5, 0.4179], ["N", 0.1667, 0.8333, 0.4179], ["N", 0.0, 0.0, 0.4179], ["N", 0.1667, 0.3333, 0.4179], ["N", 0.3333, 0.6667, 0.4179], ["N", 0.3333, 0.1667, 0.4179], ["N", 0.5, 0.5, 0.4179], ["N", 0.6667, 0.8333, 0.4179], ["N", 0.5, 0.0, 0.4179], ["N", 0.6667, 0.3333, 0.4179], ["N", 0.8333, 0.6667, 0.4179], ["N", 0.8333, 0.1667, 0.4179], ["Ga", 0.0, 0.5, 0.3762], ["Ga", 0.1667, 0.8333, 0.3762], ["Ga", 0.0, 0.0, 0.3762], ["Ga", 0.1667, 0.3333, 0.3762], ["Ga", 0.3333, 0.6667, 0.3762], ["Ga", 0.3333, 0.1667, 0.3762], ["Ga", 0.5, 0.5, 0.3762], ["Ga", 0.6667, 0.8333, 0.3762], ["Ga", 0.5, 0.0, 0.3762], ["Ga", 0.6667, 0.3333, 0.3762], ["Ga", 0.8333, 0.6667, 0.3762], ["Ga", 0.8333, 0.1667, 0.3762], ["N", 0.1667, 0.6667, 0.3626], ["N", 0.3333, 1.0, 0.3626], ["N", 0.1667, 0.1667, 0.3626], ["N", 0.3333, 0.5, 0.3626], ["N", 0.5, 0.8333, 0.3626], ["N", 0.5, 0.3333, 0.3626], ["N", 0.6667, 0.6667, 0.3626], ["N", 0.8333, 1.0, 0.3626], ["N", 0.6667, 0.1667, 0.3626], ["N", 0.8333, 0.5, 0.3626], ["N", 0.0, 0.8333, 0.3626], ["N", 1.0, 0.3333, 0.3626], ["H", 0.3333, 1.0, 0.3409], ["H", 0.1667, 0.1667, 0.3409], ["H", 0.3333, 0.5, 0.3409], ["H", 0.5, 0.8333, 0.3409], ["H", 0.6667, 0.6667, 0.3409], ["H", 0.6667, 0.1667, 0.3409], ["H", 0.8333, 0.5, 0.3409], ["H", 0.0, 0.8333, 0.3409], ["H", 1.0, 0.3333, 0.3409], ["Ga", 0.0012, 0.499, 0.9987], ["Ga", 0.1726, 0.8428, 0.9993], ["Ga", 0.9946, 0.002, 0.9981], ["Ga", 0.1652, 0.3338, 0.0072], ["Ga", 0.3318, 0.67, 0.9999], ["Ga", 0.3359, 0.1707, 0.001], ["Ga", 0.4974, 0.497, 0.002], ["Ga", 0.6632, 0.8318, 0.9999], ["Ga", 0.5015, 0.0008, 0.0012], ["Ga", 0.6637, 0.3268, 0.9961], ["Ga", 0.8316, 0.665, 0.9983], ["Ga", 0.8309, 0.1627, 0.0023], ["N", 0.1663, 0.6712, 0.0128], ["N", 0.3378, 0.0064, 0.0144], ["N", 0.1648, 0.1654, 0.0137], ["N", 0.331, 0.5035, 0.0144], ["N", 0.498, 0.832, 0.0153], ["N", 0.504, 0.3346, 0.0142], ["N", 0.6649, 0.6657, 0.013], ["N", 0.8294, 0.9947, 0.0145], ["N", 0.6669, 0.1664, 0.0141], ["N", 0.8316, 0.4968, 0.0118], ["N", 0.9998, 0.8363, 0.0116], ["N", 0.9988, 0.3337, 0.0148], ["Ga", 0.1667, 0.6676, 0.0547], ["Ga", 0.3343, 0.0005, 0.0555], ["Ga", 0.1662, 0.1644, 0.0559], ["Ga", 0.3346, 0.5025, 0.0563], ["Ga", 0.5002, 0.8335, 0.0558], ["Ga", 0.5019, 0.3332, 0.0553], ["Ga", 0.6674, 0.6675, 0.0549], ["Ga", 0.8325, 0.9986, 0.0555], ["Ga", 0.666, 0.1672, 0.0552], ["Ga", 0.8321, 0.4989, 0.0538], ["Ga", 0.9997, 0.8334, 0.0541], ["Ga", 0.9984, 0.334, 0.0563], ["N", 0.0, 0.5, 0.0689], ["N", 0.1667, 0.8333, 0.0689], ["N", 0.0, 0.0, 0.0689], ["N", 0.1667, 0.3333, 0.0689], ["N", 0.3333, 0.6667, 0.0689], ["N", 0.3333, 0.1667, 0.0689], ["N", 0.5, 0.5, 0.0689], ["N", 0.6667, 0.8333, 0.0689], ["N", 0.5, 0.0, 0.0689], ["N", 0.6667, 0.3333, 0.0689], ["N", 0.8333, 0.6667, 0.0689], ["N", 0.8333, 0.1667, 0.0689], ["Ga", 0.0, 0.5, 0.1106], ["Ga", 0.1667, 0.8333, 0.1106], ["Ga", 0.0, 0.0, 0.1106], ["Ga", 0.1667, 0.3333, 0.1106], ["Ga", 0.3333, 0.6667, 0.1106], ["Ga", 0.3333, 0.1667, 0.1106], ["Ga", 0.5, 0.5, 0.1106], ["Ga", 0.6667, 0.8333, 0.1106], ["Ga", 0.5, 0.0, 0.1106], ["Ga", 0.6667, 0.3333, 0.1106], ["Ga", 0.8333, 0.6667, 0.1106], ["Ga", 0.8333, 0.1667, 0.1106], ["N", 0.1667, 0.6667, 0.1242], ["N", 0.3333, 1.0, 0.1242], ["N", 0.1667, 0.1667, 0.1242], ["N", 0.3333, 0.5, 0.1242], ["N", 0.5, 0.8333, 0.1242], ["N", 0.5, 0.3333, 0.1242], ["N", 0.6667, 0.6667, 0.1242], ["N", 0.8333, 1.0, 0.1242], ["N", 0.6667, 0.1667, 0.1242], ["N", 0.8333, 0.5, 0.1242], ["N", 0.0, 0.8333, 0.1242], ["N", 1.0, 0.3333, 0.1242], ["Ga", 0.1667, 0.6667, 0.1659], ["Ga", 0.3333, 1.0, 0.1659], ["Ga", 0.1667, 0.1667, 0.1659], ["Ga", 0.3333, 0.5, 0.1659], ["Ga", 0.5, 0.8333, 0.1659], ["Ga", 0.5, 0.3333, 0.1659], ["Ga", 0.6667, 0.6667, 0.1659], ["Ga", 0.8333, 1.0, 0.1659], ["Ga", 0.6667, 0.1667, 0.1659], ["Ga", 0.8333, 0.5, 0.1659], ["Ga", 0.0, 0.8333, 0.1659], ["Ga", 1.0, 0.3333, 0.1659], ["N", 0.0, 0.5, 0.1795], ["N", 0.1667, 0.8333, 0.1795], ["N", 0.0, 0.0, 0.1795], ["N", 0.1667, 0.3333, 0.1795], ["N", 0.3333, 0.6667, 0.1795], ["N", 0.3333, 0.1667, 0.1795], ["N", 0.5, 0.5, 0.1795], ["N", 0.6667, 0.8333, 0.1795], ["N", 0.5, 0.0, 0.1795], ["N", 0.6667, 0.3333, 0.1795], ["N", 0.8333, 0.6667, 0.1795], ["N", 0.8333, 0.1667, 0.1795], ["Ga", 0.0, 0.5, 0.2212], ["Ga", 0.1667, 0.8333, 0.2212], ["Ga", 0.0, 0.0, 0.2212], ["Ga", 0.1667, 0.3333, 0.2212], ["Ga", 0.3333, 0.6667, 0.2212], ["Ga", 0.3333, 0.1667, 0.2212], ["Ga", 0.5, 0.5, 0.2212], ["Ga", 0.6667, 0.8333, 0.2212], ["Ga", 0.5, 0.0, 0.2212], ["Ga", 0.6667, 0.3333, 0.2212], ["Ga", 0.8333, 0.6667, 0.2212], ["Ga", 0.8333, 0.1667, 0.2212], ["N", 0.1667, 0.6667, 0.2349], ["N", 0.3333, 1.0, 0.2349], ["N", 0.1667, 0.1667, 0.2349], ["N", 0.3333, 0.5, 0.2349], ["N", 0.5, 0.8333, 0.2349], ["N", 0.5, 0.3333, 0.2349], ["N", 0.6667, 0.6667, 0.2349], ["N", 0.8333, 1.0, 0.2349], ["N", 0.6667, 0.1667, 0.2349], ["N", 0.8333, 0.5, 0.2349], ["N", 0.0, 0.8333, 0.2349], ["N", 1.0, 0.3333, 0.2349], ["H", 0.3333, 1.0, 0.2566], ["H", 0.1667, 0.1667, 0.2566], ["H", 0.3333, 0.5, 0.2566], ["H", 0.5, 0.8333, 0.2566], ["H", 0.6667, 0.6667, 0.2566], ["H", 0.6667, 0.1667, 0.2566], ["H", 0.8333, 0.5, 0.2566], ["H", 0.0, 0.8333, 0.2566], ["H", 1.0, 0.3333, 0.2566], ["O", 0.7601, 0.6764, 0.8159], ["La", 0.9054, 0.2869, 0.838], ["O", 0.1896, 0.167, 0.6673], ["B", 0.9634, 0.0451, 0.7854], ["B", 0.2896, 0.8978, 0.7249], ["O", 0.0171, 0.1587, 0.8546], ["O", 0.19, 0.2709, 0.818], ["O", 0.8383, 0.7183, 0.6843], ["O", 0.271, 0.5421, 0.8924], ["N", 0.029, 0.4943, 0.9591], ["La", 0.458, 0.5857, 0.9223], ["B", 0.3572, 0.9471, 0.6478], ["O", 0.2175, 0.8928, 0.6391], ["O", 0.8778, 0.6592, 0.6388], ["B", 0.7586, 0.7993, 0.8032], ["B", 0.3353, 0.9098, 0.7997], ["B", 0.1367, 0.1841, 0.8407], ["N", 0.9105, 0.6253, 0.7873], ["La", 0.0544, 0.8555, 0.7562], ["O", 0.9814, 0.0372, 0.9602], ["O", 0.9486, 0.4171, 0.7903], ["O", 0.772, 0.0223, 0.7187], ["O", 0.8541, 0.1667, 0.9642], ["O", 0.4025, 0.5896, 0.7202], ["B", 0.1428, 0.4721, 0.8826], ["La", 0.7371, 0.5511, 0.8725], ["B", 0.0878, 0.5962, 0.847], ["N", 0.7221, 0.9108, 0.8863], ["O", 0.8163, 0.5351, 0.9183], ["O", 0.2025, 0.3764, 0.713], ["La", 0.7774, 0.2405, 0.7561], ["La", 0.5339, 0.8038, 0.7549], ["La", 0.3379, 0.1783, 0.7968], ["O", 0.8415, 0.1363, 0.6341], ["B", 0.5242, 0.4486, 0.7874], ["B", 0.7765, 0.6025, 0.7928], ["O", 0.9177, 0.1426, 0.7858], ["B", 0.4973, 0.8349, 0.9606], ["O", 0.0171, 0.444, 0.6394], ["O", 0.138, 0.4986, 0.8476], ["O", 0.3975, 0.0207, 0.673], ["B", 0.2296, 0.7215, 0.7088], ["La", 0.8279, 0.3115, 0.925], ["O", 0.9753, 0.3233, 0.7276], ["B", 0.051, 0.6129, 0.9482], ["O", 0.3431, 0.2935, 0.6287], ["O", 0.5092, 0.4016, 0.8141], ["B", 0.5386, 0.0969, 0.6818], ["N", 0.906, 0.8927, 0.7193], ["O", 0.8017, 0.6546, 0.96], ["O", 0.174, 0.9575, 0.9168], ["O", 0.7219, 0.4794, 0.6739], ["O", 0.0226, 0.1426, 0.7137], ["O", 0.5652, 0.6687, 0.8664], ["O", 0.0127, 0.3891, 0.8905], ["B", 0.474, 0.0846, 0.7505], ["O", 0.2874, 0.5682, 0.7822], ["La", 0.4041, 0.685, 0.8334], ["N", 0.3296, 0.0158, 0.7417], ["B", 0.2628, 0.5196, 0.7099], ["B", 0.0501, 0.2835, 0.7076], ["O", 0.9459, 0.5469, 0.8483], ["B", 0.9237, 0.1129, 0.9487], ["N", 0.4975, 0.6682, 0.6224], ["B", 0.2488, 0.6683, 0.7809], ["O", 0.2148, 0.9181, 0.7972], ["O", 0.6054, 0.02, 0.6855], ["N", 0.441, 0.1455, 0.873], ["B", 0.7193, 0.0112, 0.6911], ["O", 0.1865, 0.7315, 0.8436], ["B", 0.8708, 0.6357, 0.9381], ["N", 0.0325, 0.7185, 0.9386], ["O", 0.4155, 0.3933, 0.7678], ["O", 0.6398, 0.2774, 0.9585], ["O", 0.4225, 0.3464, 0.9212], ["O", 0.9355, 0.1447, 0.9208], ["O", 0.6297, 0.0624, 0.9088], ["O", 0.8007, 0.4416, 0.7327], ["B", 0.6623, 0.7621, 0.8849], ["O", 0.54, 0.2249, 0.7588], ["O", 0.9404, 0.9819, 0.6358], ["La", 0.149, 0.3357, 0.7681], ["B", 0.8577, 0.0347, 0.646], ["B", 0.672, 0.987, 0.8966], ["B", 0.5203, 0.6488, 0.7022], ["B", 0.7893, 0.767, 0.7067], ["N", 0.2007, 0.0985, 0.8504], ["N", 0.6477, 0.1661, 0.8436], ["O", 0.6368, 0.3043, 0.6362], ["O", 0.5599, 0.0267, 0.7522], ["O", 0.0106, 0.3072, 0.6784], ["N", 0.897, 0.9037, 0.7954], ["La", 0.4395, 0.1137, 0.9264], ["B", 0.9024, 0.019, 0.7179], ["O", 0.4961, 0.9586, 0.9625], ["O", 0.684, 0.6933, 0.9077], ["N", 0.1884, 0.585, 0.701], ["N", 0.6059, 0.2424, 0.6875], ["O", 0.6596, 0.5321, 0.7752], ["La", 0.5883, 0.4093, 0.7251], ["B", 0.5936, 0.2098, 0.8663], ["O", 0.1537, 0.3283, 0.6372], ["O", 0.6804, 0.3138, 0.8853], ["O", 0.3717, 0.7059, 0.9603], ["O", 0.0975, 0.091, 0.7729], ["B", 0.6489, 0.3372, 0.6642], ["B", 0.9843, 0.5526, 0.7829], ["B", 0.7695, 0.619, 0.66], ["O", 0.2228, 0.9131, 0.9627], ["O", 0.3448, 0.2064, 0.9624], ["B", 0.1421, 0.868, 0.9386], ["O", 0.4455, 0.0322, 0.8119], ["O", 0.9083, 0.7879, 0.8716], ["O", 0.7897, 0.9757, 0.6714], ["B", 0.3226, 0.1237, 0.8619], ["O", 0.6315, 0.7856, 0.7985], ["O", 0.4387, 0.4569, 0.9647], ["B", 0.2329, 0.2573, 0.6465], ["B", 0.0564, 0.3562, 0.6515], ["La", 0.0734, 0.9315, 0.6753], ["O", 0.5074, 0.9082, 0.8445], ["La", 0.0251, 0.8058, 0.8311], ["B", 0.5472, 0.6515, 0.6495], ["La", 0.94, 0.4835, 0.694], ["O", 0.4502, 0.9327, 0.6318], ["O", 0.6492, 0.6167, 0.6479], ["O", 0.1185, 0.6406, 0.7708], ["N", 0.6481, 0.6968, 0.7161], ["B", 0.4039, 0.3354, 0.9495], ["La", 0.9893, 0.9979, 0.8939], ["N", 0.3563, 0.8011, 0.7902], ["B", 0.5366, 0.0317, 0.8337], ["N", 0.1546, 0.8009, 0.7105], ["O", 0.3603, 0.8183, 0.7216], ["O", 0.6174, 0.8263, 0.9612], ["O", 0.4872, 0.658, 0.6744]]}, "definitions": "The barrier for holes is the channel's valence edge less the insulator's, and that for electrons is the insulator's conduction edge less the channel's. By our own rule, the glass's valence edge passes over one filled level for every 20 anions, which in oxides usually puts it 0.2 to 0.7 eV under the highest, and with nitrogen can put it further. Its conduction edge passes over up to as many empty levels that are spread over fewer than ten atoms.", "notes_on_the_results": {"known_limit": "Against 12 measured cases on GaN and SiC, ten of this method's conduction edges were within about 0.8 eV, as often high as low. MgO's was about 3 eV too low, and that of an oxide of Al and Ti 1.5 eV too high. So a change in the barrier for electrons between insulators was no better than predicting none. "}, "run_times": ["r²SCAN and HSE06 on the channel's crystal (4 atoms): 11 s on 16 vCPUs (Intel Xeon).", "melt, quench and vibrations of the glass with PET-MAD, 6 runs (118 atoms): 1,949 to 2,752 s each on 4 vCPUs (AMD EPYC).", "r²SCAN relaxation of the glass in the DFT code, 6 runs (118 atoms): 294 to 1,319 s each on 16 vCPUs (AMD EPYC, Intel Xeon).", "levels of the glass in the DFT code, once with HSE06 and twice with dielectric-dependent PBE0, 6 runs (118 atoms): 218 to 695 s each on 16 vCPUs (AMD EPYC, Intel Xeon).", "melt and quench of the insulator on the channel with PET-MAD, 10 runs (304 atoms): 1,348 to 1,981 s each on 16 vCPUs (AMD EPYC).", "r²SCAN relaxation of the stack in the DFT code, 10 runs (394 atoms): 494 to 1,292 s each on 16 vCPUs (AMD EPYC, Intel Xeon)."]}